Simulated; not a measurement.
{"series": "A molecule breaks one of a surface atom's bonds (the etchant: HCOOH; the proton's relay: none; the surface: β-Si₃N₄(0001) with 6.0 NH₂ and 6.0 NH per nm²; the site: 1; the bond: to *NH (a back bond); the atom's bonds to the solid: 3)", "what_changes": "the atom's end groups", "about": "These values are gathered from the members' own records, and the series may have further members that aren't given here. A pair of members is compared in the methods that have both. The methods disagree on it if two put it in opposite orders, each by more than any stated margin, and it's otherwise too close to tell if one is within that margin. Signs are counted likewise. A percentage is null where the mean size is within the margin. Agreement between methods doesn't show that they're right.", "quantities": [{"quantity": "the adsorption energy, in eV", "methods_and_checks": ["Plane-wave PAW DFT on slabs in the DFT code, with no zero-point terms. A learned potential proposed the structures, r²SCAN+rVV10 converged them, and any other method is a single point on those. Where 17 saddles from the same search were set against experiments, mostly for small molecules on silicon and metals, r²SCAN+rVV10's energy from the gas was off by 0.38 eV on average (70% of their mean size), and too low in 16. Against seven measured activation energies of eliminations from silanes, halodisilanes and germanes in the gas, r²SCAN+rVV10 with zero-point terms was off by 0.18 eV on average (8%), and missed our mark on the changes between like reactions (0.28 eV off, or about 100% of their mean size). On those molecules ωB97M-V (7%) and CCSD(T) (5%) met our marks. The highest step of one atom's removal didn't predict the measured activation energies of eight whole etches of Si and SiO₂, and missed our mark. Three of those, all by halogens or their atoms, had a stage for which no path to a stable product was found, and the other five were off by 0.8 eV on average (about 80%). RPBE has no dispersion term, so can put a state that dispersion binds, as it does a large adsorbed molecule, far too high. The methods' agreement is therefore also counted without it. A value “on a cluster” is a hybrid's on the slab, corrected to the named method on a cluster that is cut from it, and so isn't independent of that hybrid's."], "members": [{"member": "(OH)", "note": "Its own record lists a doubt. The bond may stay as a dative one, so this is an addition across it.", "r²SCAN+rVV10": -0.77, "CCSD(T) on a cluster": -0.71, "HSE06-D3(BJ)": -0.78, "rev-vdW-DF2": -0.74, "RPBE": -0.39, "ωB97M-V": -0.72}, {"member": "F", "note": "Its own record lists a doubt. The bond may stay as a dative one, so this is an addition across it.", "r²SCAN+rVV10": -0.7, "CCSD(T) on a cluster": -0.61, "HSE06-D3(BJ)": -0.66, "rev-vdW-DF2": -0.62, "RPBE": -0.14, "ωB97M-V": -0.61}], "agreement": {"margin": 0.03, "all methods but CCSD(T) on a cluster and RPBE": {"on_each_member's_sign": {"agree": 2, "disagree": 0}, "on_each_pair's_order": {"agree": 1, "disagree": 0}}, "all methods": {"on_each_member's_sign": {"agree": 2, "disagree": 0}, "on_each_pair's_order": {"agree": 1, "disagree": 0}}, "HSE06-D3(BJ) against r²SCAN+rVV10": {"on_each_member's_sign": {"agree": 2, "disagree": 0}, "on_each_pair's_order": {"agree": 1, "disagree": 0}, "mean_difference": 0.015, "mean_absolute_difference_as_percent_of_the_mean_size": 3.4, "mean_absolute_difference_in_changes_between_members_as_percent_of_their_mean_size": 71.4}, "rev-vdW-DF2 against r²SCAN+rVV10": {"on_each_member's_sign": {"agree": 2, "disagree": 0}, "on_each_pair's_order": {"agree": 1, "disagree": 0}, "mean_difference": 0.055, "mean_absolute_difference_as_percent_of_the_mean_size": 7.5, "mean_absolute_difference_in_changes_between_members_as_percent_of_their_mean_size": 71.4}, "ωB97M-V against r²SCAN+rVV10": {"on_each_member's_sign": {"agree": 2, "disagree": 0}, "on_each_pair's_order": {"agree": 1, "disagree": 0}, "mean_difference": 0.07, "mean_absolute_difference_as_percent_of_the_mean_size": 9.5, "mean_absolute_difference_in_changes_between_members_as_percent_of_their_mean_size": 57.1}, "CCSD(T) on a cluster against r²SCAN+rVV10": {"on_each_member's_sign": {"agree": 2, "disagree": 0}, "on_each_pair's_order": {"agree": 1, "disagree": 0}, "mean_difference": 0.075, "mean_absolute_difference_as_percent_of_the_mean_size": 10.2, "mean_absolute_difference_in_changes_between_members_as_percent_of_their_mean_size": 42.9}, "RPBE against r²SCAN+rVV10": {"on_each_member's_sign": {"agree": 2, "disagree": 0}, "on_each_pair's_order": {"agree": 1, "disagree": 0}, "mean_difference": 0.47, "mean_absolute_difference_as_percent_of_the_mean_size": 63.9, "mean_absolute_difference_in_changes_between_members_as_percent_of_their_mean_size": 257.1}}}]}